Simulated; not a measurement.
{"material": "AgMg(110) on TiC(110) (rock salt structure)", "family": "metal films on conducting carbides and nitrides", "design": {"metal": "AgMg(110)", "substrate": "TiC(110)"}, "interface": "AgMg(110) on TiC(110) (rock salt structure)", "metal_structure": "caesium chloride", "model": "A clean film on a clean face, at 0 K. It is strained to a common cell with at least six of its atoms to a layer, and never to a smaller one or a multiple of that, even where the two lattices match, so it usually meets the face at many different sites. The work of adhesion is the work to part them, or twice the metal's surface energy if that is less. The contact angle follows from it by the Young–Dupré equation.", "method": "r²SCAN+rVV10 with PAW at 450 eV, in the DFT code. The learned potential PET-MAD searched for the face's reconstruction and the film's placing, and DFT relaxed the lowest that it found, with the ceramic's lower half held and the film's outer layers rigid. There is no dipole correction. The ceramic's surface energy is that of the lowest reconstruction that PET-MAD found in short searches of the face's smallest cell and of larger ones, by r²SCAN+rVV10, with its own PAW datasets and a smooth cutoff centred on 390 eV. It was relaxed on the slab's top, and the underside's share was taken off, so that the value is for a slab with it on both faces. A longer search might lower it. Each material's crystal, the ceramic's surface energy, the metal's and an insulator's band edges were calculated once beforehand, and aren't among this design's timed runs. The crystals and edges are from the DFT code, and a surface energy whose method isn't given above is from the DFT code.", "check_against_measurements": {"summary": "The work of adhesion was compared with published wetting, mostly read at second hand (Samsonov 1980, Xiao 1996, Nicholas 1998, Frage 2002, and others). Nearly all is of liquid drops, whose works were divided by 0.78, the median ratio of the liquids' measured tensions to the calculated surface energies. Only six pairs on these crystals were scored, too few for a verdict. Changes between Ag, Cu, Co and Ni on TiN were 0.89 J/m² off, against 1.68 for predicting none. The one change of substrate was 2.7 J/m² off, against a single doubtful angle for Co on ZrN, so the least change is supported only for a change of metal. On TiN and TiC, Ag, Cu, Co and Sn came out 0.5 to 1.2 J/m² too high. Pairs that reacted in the laboratory or were disputed were left out, though some are allowed here, such as Co on TiC. The angle was not scored, and the height is unchecked. Those six are all on the rock salt structure. Two that were found later, Cu on Mo₂C and Ag on Ti₂SnC, were missed by 0.1 and 0.2 J/m². The second was calculated to wet fully, so its value is just twice silver's surface energy. The other structures are unchecked, as are films of Sb, Bi and compounds.", "properties": {"work of adhesion": {"bar": "missed, with an error in a change of 1.30 J/m² where at most 0.45 was allowed, on 4 independent changes where 8 were needed", "least_change_taken_as_resolved": "1.5 J/m²"}}}, "warnings": ["The film is perfectly ordered, and none of its elements is let gather at a face. Its contact angle is only formal."], "caution": "Some of these results are doubtful; see the notes after them.", "work_of_adhesion_J_per_m2": null, "work_to_part_J_per_m2": null, "work_to_part_before_sides_relax_J_per_m2": null, "work_to_part_by_PET_MAD_J_per_m2": null, "given_back_as_sides_relax_J_per_m2": null, "contact_angle_degrees": null, "metal_surface_energy_J_per_m2": 1.09, "ceramic_surface_energy_mean_of_both_faces_J_per_m2": 3.45, "first_layer_above_highest_ceramic_atom_angstrom": 1.94, "first_layer_to_nearest_ceramic_atom": {"Ag–C": {"least_angstrom": 2.18, "mean_angstrom": 2.99, "film_atoms": 6, "film_atoms_near_the_least": 2, "near_means_within_angstrom": 0.35}, "Ag–Ti": {"least_angstrom": 2.79, "mean_angstrom": 2.97, "film_atoms": 6, "film_atoms_near_the_least": 5, "near_means_within_angstrom": 0.35}, "Mg–C": {"least_angstrom": 2.14, "mean_angstrom": 2.24, "film_atoms": 6, "film_atoms_near_the_least": 6, "near_means_within_angstrom": 0.35}, "Mg–Ti": {"least_angstrom": 2.76, "mean_angstrom": 2.89, "film_atoms": 6, "film_atoms_near_the_least": 6, "near_means_within_angstrom": 0.35}}, "in_the_top_angstrom_of_a_cell_of_the_bare_face": "1 C and 1 Ti, for the reconstruction under the film", "area_angstrom2": 92.4, "film_principal_strains": [0.0601, -0.0495], "angle_as_laid_between_film_shortest_in_plane_bond_and_face_shortest_repeat_degrees": 32.2, "k_mesh": [3, 3, 1], "crystals": ["AgMg is indexed in Pm-3m, with a = 3.288 Å, as DFT relaxed it. It started from the Crystallography Open Database's entry 1509456, which PET-MAD relaxed first."], "structure_relaxed_by_PET_MAD": {"cell_angstrom": [[3.055, 8.642, 0.0], [-9.166, 4.321, 0.0], [0.0, 0.0, 27.85]], "elements": ["C", "C", "C", "C", "C", "C", "C", "Ti", "Ti", "Ti", "Ti", "Ti", "Ti", "Ti", "C", "C", "C", "C", "C", "C", "C", "Ti", "Ti", "Ti", "Ti", "Ti", "Ti", "Ti", "C", "C", "C", "C", "C", "C", "C", "Ti", "Ti", "Ti", "Ti", "Ti", "Ti", "Ti", "C", "C", "C", "C", "C", "C", "C", "Ti", "Ti", "Ti", "Ti", "Ti", "Ti", "Ti", "C", "C", "C", "C", "C", "C", "C", "Ti", "Ti", "Ti", "Ti", "Ti", "Ti", "Ti", "C", "C", "C", "C", "C", "C", "C", "Ti", "Ti", "Ti", "Ti", "Ti", "Ti", "Ti", "Mg", "Mg", "Mg", "Mg", "Mg", "Mg", "Ag", "Ag", "Ag", "Ag", "Ag", "Ag", "Mg", "Mg", "Mg", "Mg", "Mg", "Mg", "Ag", "Ag", "Ag", "Ag", "Ag", "Ag", "Mg", "Mg", "Mg", "Mg", "Mg", "Mg", "Ag", "Ag", "Ag", "Ag", "Ag", "Ag", "Mg", "Mg", "Mg", "Mg", "Mg", "Mg", "Ag", "Ag", "Ag", "Ag", "Ag", "Ag"], "positions_angstrom": [[-6.112, 6.483, 5.5], [-6.112, 10.804, 5.5], [-3.056, 6.483, 5.5], [-3.056, 10.804, 5.5], [-0.001, 2.162, 5.5], [-0.001, 6.483, 5.5], [-3.056, 2.162, 5.5], [-6.11, 4.32, 5.62], [-6.11, 8.641, 5.62], [-3.055, 4.32, 5.62], [-3.055, 8.641, 5.62], [-9.165, 4.32, 5.62], [0.001, 4.32, 5.62], [0.001, 8.641, 5.62], [-4.583, 4.321, 6.951], [-4.583, 8.642, 6.951], [-1.527, 4.321, 6.951], [-1.527, 8.642, 6.951], [-7.638, 4.321, 6.951], [1.528, 4.321, 6.951], [1.528, 8.642, 6.951], [-4.583, 6.481, 6.975], [-4.583, 10.802, 6.975], [-1.528, 6.481, 6.975], [-4.583, 2.16, 6.975], [-7.638, 6.481, 6.975], [1.527, 6.481, 6.975], [-1.528, 2.16, 6.975], [-6.111, 6.481, 8.559], [-6.111, 10.802, 8.559], [-3.055, 6.481, 8.559], [-3.055, 10.802, 8.559], [0.0, 2.16, 8.559], [0.0, 6.481, 8.559], [-3.055, 2.16, 8.559], [-6.111, 4.321, 8.559], [-6.111, 8.642, 8.559], [-3.055, 4.321, 8.559], [-3.055, 8.642, 8.559], [0.0, 0.0, 8.559], [0.0, 4.321, 8.559], [0.0, 8.642, 8.559], [-4.584, 4.323, 10.085], [-4.582, 8.646, 10.062], [-1.532, 4.318, 10.082], [-1.524, 8.642, 10.082], [-7.638, 4.319, 10.087], [1.528, 4.314, 10.062], [1.529, 8.637, 10.085], [-4.581, 6.482, 10.043], [-4.585, 10.808, 10.05], [-1.528, 6.482, 10.056], [-4.583, 2.17, 10.043], [-7.636, 6.476, 10.05], [1.526, 6.482, 10.043], [-1.527, 2.152, 10.044], [-6.101, 6.479, 11.664], [-6.12, 10.8, 11.663], [-3.035, 6.484, 11.658], [-3.076, 10.824, 11.662], [0.022, 2.133, 11.661], [-0.02, 6.473, 11.659], [-3.055, 2.158, 11.643], [-6.106, 4.331, 11.663], [-6.112, 8.64, 11.64], [-3.045, 4.321, 11.658], [-3.053, 8.667, 11.631], [-0.006, -0.015, 11.662], [-0.003, 4.292, 11.631], [-0.012, 8.638, 11.661], [-4.604, 4.371, 13.282], [-4.589, 8.669, 13.11], [-1.508, 4.275, 13.126], [-1.547, 8.682, 13.127], [-7.639, 4.318, 13.181], [1.534, 4.29, 13.111], [1.547, 8.589, 13.281], [-4.536, 6.529, 12.982], [-4.611, 10.841, 13.043], [-1.528, 6.479, 13.058], [-4.596, 2.182, 12.971], [-7.611, 6.439, 13.044], [1.48, 6.43, 12.981], [-1.514, 2.135, 12.97], [-3.119, 8.834, 14.655], [-2.288, 14.05, 15.358], [-6.869, 11.872, 15.348], [-6.047, 17.085, 14.658], [-9.312, 13.257, 14.746], [-9.019, 16.988, 14.744], [-4.572, 12.946, 15.379], [-6.112, 8.648, 14.791], [-7.056, 14.669, 15.66], [-9.304, 10.75, 15.74], [-11.256, 15.566, 15.667], [-12.074, 10.85, 15.747], [-3.197, 12.304, 17.853], [-4.798, 7.697, 17.589], [-5.95, 13.598, 17.848], [-7.407, 9.574, 17.582], [-9.152, 15.112, 17.596], [-10.683, 10.787, 17.988], [-4.735, 10.367, 16.566], [-4.412, 15.539, 16.557], [-8.426, 12.47, 17.714], [-6.846, 16.784, 17.586], [-11.455, 13.436, 17.574], [-9.891, 17.749, 17.706], [-3.808, 10.074, 20.025], [-2.281, 14.395, 20.025], [-6.864, 11.515, 20.025], [-5.336, 15.835, 20.025], [-9.919, 12.955, 20.025], [-8.391, 17.276, 20.025], [-4.572, 12.955, 20.025], [-6.1, 8.634, 20.025], [-7.627, 14.395, 20.025], [-9.155, 10.074, 20.025], [-10.683, 15.836, 20.025], [-12.21, 11.515, 20.025], [-3.044, 12.235, 22.35], [-4.572, 7.914, 22.35], [-6.1, 13.675, 22.35], [-7.627, 9.354, 22.35], [-9.155, 15.115, 22.35], [-10.683, 10.794, 22.35], [-5.336, 10.794, 22.35], [-3.808, 15.115, 22.35], [-8.391, 12.235, 22.35], [-6.864, 16.556, 22.35], [-11.446, 13.675, 22.35], [-9.919, 17.996, 22.35]]}, "structure_relaxed_by_DFT": {"cell_angstrom": [[3.055, 8.642, 0.0], [-9.166, 4.321, 0.0], [0.0, 0.0, 27.85]], "elements": ["C", "C", "C", "C", "C", "C", "C", "Ti", "Ti", "Ti", "Ti", "Ti", "Ti", "Ti", "C", "C", "C", "C", "C", "C", "C", "Ti", "Ti", "Ti", "Ti", "Ti", "Ti", "Ti", "C", "C", "C", "C", "C", "C", "C", "Ti", "Ti", "Ti", "Ti", "Ti", "Ti", "Ti", "C", "C", "C", "C", "C", "C", "C", "Ti", "Ti", "Ti", "Ti", "Ti", "Ti", "Ti", "C", "C", "C", "C", "C", "C", "C", "Ti", "Ti", "Ti", "Ti", "Ti", "Ti", "Ti", "C", "C", "C", "C", "C", "C", "C", "Ti", "Ti", "Ti", "Ti", "Ti", "Ti", "Ti", "Mg", "Mg", "Mg", "Mg", "Mg", "Mg", "Ag", "Ag", "Ag", "Ag", "Ag", "Ag", "Mg", "Mg", "Mg", "Mg", "Mg", "Mg", "Ag", "Ag", "Ag", "Ag", "Ag", "Ag", "Mg", "Mg", "Mg", "Mg", "Mg", "Mg", "Ag", "Ag", "Ag", "Ag", "Ag", "Ag", "Mg", "Mg", "Mg", "Mg", "Mg", "Mg", "Ag", "Ag", "Ag", "Ag", "Ag", "Ag"], "positions_angstrom": [[-6.112, 6.483, 5.5], [-6.112, 10.804, 5.5], [-3.056, 6.483, 5.5], [-3.056, 10.804, 5.5], [-0.001, 2.162, 5.5], [-0.001, 6.483, 5.5], [-3.056, 2.162, 5.5], [-6.11, 4.32, 5.62], [-6.11, 8.641, 5.62], [-3.055, 4.32, 5.62], [-3.055, 8.641, 5.62], [-9.165, 4.32, 5.62], [0.001, 4.32, 5.62], [0.001, 8.641, 5.62], [-4.583, 4.321, 6.951], [-4.583, 8.642, 6.951], [-1.527, 4.321, 6.951], [-1.527, 8.642, 6.951], [-7.638, 4.321, 6.951], [1.528, 4.321, 6.951], [1.528, 8.642, 6.951], [-4.583, 6.481, 6.975], [-4.583, 10.802, 6.975], [-1.528, 6.481, 6.975], [-4.583, 2.16, 6.975], [-7.638, 6.481, 6.975], [1.527, 6.481, 6.975], [-1.528, 2.16, 6.975], [-6.111, 6.481, 8.559], [-6.111, 10.802, 8.559], [-3.055, 6.481, 8.559], [-3.055, 10.802, 8.559], [0.0, 2.16, 8.559], [0.0, 6.481, 8.559], [-3.055, 2.16, 8.559], [-6.111, 4.321, 8.559], [-6.111, 8.642, 8.559], [-3.055, 4.321, 8.559], [-3.055, 8.642, 8.559], [0.0, 0.0, 8.559], [0.0, 4.321, 8.559], [0.0, 8.642, 8.559], [-4.576, 4.323, 10.051], [-4.581, 8.649, 10.03], [-1.527, 4.319, 10.049], [-1.528, 8.644, 10.049], [-7.638, 4.321, 10.055], [1.526, 4.314, 10.03], [1.52, 8.64, 10.051], [-4.579, 6.483, 10.008], [-4.586, 10.807, 10.011], [-1.528, 6.481, 10.015], [-4.586, 2.175, 10.004], [-7.634, 6.476, 10.012], [1.524, 6.48, 10.008], [-1.525, 2.145, 10.004], [-6.1, 6.484, 11.639], [-6.12, 10.8, 11.638], [-3.032, 6.488, 11.625], [-3.072, 10.827, 11.63], [0.018, 2.137, 11.631], [-0.022, 6.476, 11.624], [-3.055, 2.161, 11.619], [-6.107, 4.34, 11.61], [-6.11, 8.642, 11.602], [-3.034, 4.326, 11.594], [-3.055, 8.67, 11.59], [-0.003, -0.018, 11.61], [0.002, 4.294, 11.59], [-0.02, 8.638, 11.594], [-4.598, 4.392, 13.236], [-4.583, 8.673, 13.078], [-1.514, 4.269, 13.101], [-1.539, 8.694, 13.102], [-7.638, 4.32, 13.099], [1.53, 4.291, 13.077], [1.546, 8.573, 13.236], [-4.528, 6.528, 12.954], [-4.611, 10.85, 13.012], [-1.527, 6.482, 13.027], [-4.6, 2.187, 12.943], [-7.609, 6.433, 13.015], [1.474, 6.436, 12.953], [-1.509, 2.135, 12.943], [-3.122, 8.832, 14.627], [-2.279, 14.026, 15.331], [-6.872, 11.9, 15.325], [-6.042, 17.092, 14.626], [-9.298, 13.27, 14.716], [-9.03, 16.975, 14.716], [-4.571, 12.954, 15.284], [-6.11, 8.649, 14.766], [-7.084, 14.728, 15.656], [-9.299, 10.767, 15.687], [-11.233, 15.511, 15.66], [-12.072, 10.838, 15.69], [-3.208, 12.293, 17.801], [-4.824, 7.712, 17.515], [-5.935, 13.621, 17.798], [-7.384, 9.563, 17.512], [-9.158, 15.118, 17.581], [-10.682, 10.795, 17.933], [-4.733, 10.377, 16.474], [-4.423, 15.542, 16.458], [-8.415, 12.464, 17.686], [-6.814, 16.777, 17.613], [-11.5, 13.456, 17.612], [-9.897, 17.776, 17.687], [-3.809, 10.074, 19.974], [-2.281, 14.395, 19.974], [-6.864, 11.514, 19.974], [-5.337, 15.835, 19.974], [-9.92, 12.954, 19.974], [-8.392, 17.275, 19.974], [-4.573, 12.954, 19.974], [-6.1, 8.634, 19.974], [-7.628, 14.395, 19.974], [-9.156, 10.074, 19.974], [-10.684, 15.835, 19.974], [-12.211, 11.514, 19.974], [-3.045, 12.234, 22.299], [-4.573, 7.914, 22.299], [-6.1, 13.675, 22.299], [-7.628, 9.354, 22.299], [-9.156, 15.115, 22.299], [-10.684, 10.794, 22.299], [-5.337, 10.794, 22.299], [-3.809, 15.115, 22.299], [-8.392, 12.234, 22.299], [-6.864, 16.555, 22.299], [-11.447, 13.675, 22.299], [-9.92, 17.996, 22.299]]}, "notes_on_the_results": {"warnings": ["The first layer's atoms have moved sideways against one another by 0.8 Å in rms, so that layer has turned or rearranged under the rest of the film, and the results are for that structure.", "The film wasn't laid on the reconstruction whose surface energy is given, but on a costlier one. On the lower one its height, its structure and any barrier could differ a good deal."], "why_null": "Values of work_of_adhesion_J_per_m2, work_to_part_J_per_m2, work_to_part_before_sides_relax_J_per_m2, work_to_part_by_PET_MAD_J_per_m2, given_back_as_sides_relax_J_per_m2 and contact_angle_degrees that aren't known to be sound are left out."}, "run_times": ["search of a film's placings with PET-MAD (132 atoms): 233 s on 16 vCPUs (AMD EPYC).", "r²SCAN+rVV10 relaxation of a slab, 5 runs (48 to 132 atoms): 40 to 660 s each on 16 vCPUs (AMD EPYC, Intel Xeon)."]}